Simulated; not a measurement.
{"formula": "Ti8C5", "space_group": "R-3m", "property": "optical response and colour of a metal", "method": {"name": "r²SCAN", "program": "dft", "known_error": "In our tests on 21 metals, its reflectance near 633 nm missed the measured one by 4 percentage points in the median, but by 19 to 28 in copper, TiN and AuAl₂, and in an earlier test by 38 in VN."}, "notes": ["The spectrum is that of independent particles, without local fields or spin–orbit coupling. The free electrons' damping isn't calculated, but taken as 0.1 eV. The transitions between bands are smeared by 0.1 eV, and their lifetimes, which would smooth peaks and dips, are left out.", "A reflectance is a flat surface's at normal incidence, and the colour is that of its mirror reflection in daylight. They and ε are means over polarisations. The film is free-standing and has that mean ε, and the sunlight is AM1.5G. The sphere is far smaller than the wavelength, and a value for a range is a mean over photon energy. The dip is the lowest clear local minimum from 390 to 750 nm, and its place is only rough.", "The lowest plasmon is taken as the first energy at which ε₁ rises through zero with an ε₂ under 2, or under 5 if that zero is sharp. The strongest peak of energy loss can lie far higher. Over 8 eV ε₁ often grazes zero, so the plasmon can be many eV wide, and another zero could have counted. Its energy hasn't been tested against measurement."], "caution": "The crystal's structure or ground state is in some doubt; see the notes after the results.", "structure": {"cell": {"a": 6.121, "c": 14.852}, "sites": [["Ti", "6c", 0, 0, 0.2442], ["Ti", "18h", 0.162, 0.838, 0.0877], ["C", "3a", 0, 0, 0], ["C", "3b", 0, 0, 0.5], ["C", "9d", 0.5, 0, 0.5]], "relaxed_in": "r²SCAN", "starting_structure": "a calculated one from the Materials Project"}, "values": {"unscreened_plasma_energy_of_free_electrons_eV": 2.12, "least_unscreened_plasma_energy_over_polarisations_eV": 1.95, "polarisation_of_plasmon_and_onset": "across c", "lowest_plasmon_eV": 18.37, "interband_onset_eV": null, "reflectance_percent": {"450 nm": 41, "550 nm": 43, "633 nm": 45, "650 nm": 47}, "permittivity_at_633_nm": {"ε1": 1.7, "ε2": 13}, "dip_in_reflectance": {"wavelength_nm": 600, "reflectance_percent": 41}, "interband_ε2": {"0.5 eV": 67, "0.75 eV": 31, "1 eV": 26, "1.25 eV": 19, "1.5 eV": 20, "2 eV": 13, "3 eV": 14, "5 eV": 9.0}, "colour_CIELAB": {"L*": 71, "a*": 0, "b*": 1, "C*": 1}, "sunlight_absorbed_by_an_opaque_piece_percent": 50, "daylight_through_a_10_nm_film_percent": 32, "width_of_hyperbolic_range_eV": 0.0, "absorption_of_a_small_sphere_in_water_um2_per_um3": {"400 to 700 nm": 14, "700 to 1350 nm": 6.2}, "mean_interband_ε2_from_800_to_2500_nm": 29}, "ground_state": {"method": "r²SCAN", "program": "dft", "energy_above_hull_meV_per_atom": 21, "magnetic_order": "none"}, "notes_on_the_results": {"notes": ["The free electrons' plasma energy is 2.12 eV (2.2 across c and 1.9 along c). The plasmon is given for light polarised across c, where the crystal conducts best. That polarisation's ε₁ first rises through zero at 1.25 eV, but with an ε₂ of 17 that is too damped to count as a plasmon. The lowest zero that is sharp, or has little loss, is the plasmon at 18.37 eV.", "Up to 8 eV, the mean ε₂ of the transitions between bands has a local peak of 11 at 5.9 eV. For light polarised across c, the ε₂ of the transitions between bands is already over 1 at 0.3 eV, the lowest energy that is looked at, so no onset is given. A clear window, in which it stays under 1 just above the plasmon, is looked for only where the plasmon lies under 5 eV.", "At 633 nm, depending on the polarisation, it reflects 42% across c and 50% along c, a contrast of 9 points by the unrounded values.", "The absorption of a small sphere of it in water has no strong, clear peak between 0.5 and 5 eV, but rises to 53 μm² per μm³ by 5 eV. The sphere's plasmon needs ε₁ near −3.5 and a small ε₂.", "From 0.69 eV to 1.24 eV, ε₁ is negative for one polarisation and positive for another, and that is the widest of several such stretches. But to count as hyperbolic it has to be larger in size than ε₂ in both, and no such range is 0.05 eV wide. Within that stretch it comes nearest at 1.08 eV, where ε is −6.4 + 23i across c and 11 + 24i along c.", "The remaining notes are on the crystal's structure and ground state.", "Learned potentials relaxed some other structures of this formula and put them higher, and DFT didn't calculate them, so one may still be lower."]}, "run_times": {"this_property": ["r²SCAN single point with independent-particle optics (13 atoms, 7×7×7 k-mesh, 92 empty bands): 27 min on 4 vCPUs (AMD EPYC)."]}}